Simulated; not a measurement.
{"formula": "AgAuF4", "space_group": "I4/mcm", "property": "point defect", "of": {"defect": "Au on Ag's site"}, "method": {"name": "HSE06 supercell at one k-point, with the atoms held where r²SCAN left them after a search in PBEsol, and corrected for its size", "program": "VASP 6.6.1, with our DFT code for the band gap and the permittivities, and pydefect 0.10.1 for the correction", "known_error": "This sort of defect wasn't checked systematically, but donors' levels deeper than 0.1 eV were 0.3 eV from measured ones on average, and anion vacancies' 0.5 eV."}, "notes": ["Charges from +4 to 0 were calculated, in a supercell of 60 atoms whose images lie 10.5 Å apart. There, at one mean-value k-point, away from Γ, VASP relaxed 15 defect structures with PBEsol, and then, with r²SCAN, the best at each charge that the defect held. A relaxation stops, often at its first step in the second functional, once it is predicted to gain under 4 meV more in the first or 8 meV in the second, and that gain is counted. One that runs out of steps may have up to 50 meV left. The size correction (after Kumagai and Oba) uses a static permittivity of 5.6 to 6.9 by axis.", "Only the nearest neighbours are listed, so longer bonds may be left out.", "The remaining notes are on the crystal's structure and ground state.", "r²SCAN puts Cu's and Ag's filled d levels too high, so such a compound's gap is typically 1 to 2 eV too narrow, and can close."], "caution": "Some of these results are doubtful; see the notes after them.", "structure": {"cell": {"a": 5.731, "c": 10.746}, "sites": [["Ag", "4a", 0, 0, 0.25], ["Au", "4d", 0, 0.5, 0], ["F", "16l", 0.1709, 0.6709, 0.1277]], "relaxed_in": "r²SCAN", "starting_structure": "a measured one from the Crystallography Open Database"}, "values": {"host_band_gap_eV": 2.67, "stable_charges": [1, 0], "further_charges_may_be_stable": true, "transition_levels": [{"charges": "+1/0", "above_valence_band_eV": 0.03, "below_conduction_band_eV": 2.63}]}, "ground_state": {"method": "r²SCAN", "program": "our DFT code", "energy_above_hull_meV_per_atom": 0, "magnetic_order": "none"}, "notes_on_the_results": {"notes": ["VASP then ran HSE06 on two of the defect's structures and on the perfect cell, with the atoms held. Those are the states that were stable in r²SCAN or might become so, with any other spin that lay lowest in PBEsol but that neither of the two could hold, and the hybrid hasn't tested any other charge. The valence-band top is the perfect cell's highest level, moved by r²SCAN's step from its k-point to the true top, and the gap of 2.7 eV is HSE06's by our DFT code. These values leave out spin–orbit coupling, which narrows the ground state's gap by 0.03 eV.", "As the Fermi level rises through the gap, the defect's charge goes from +1 to 0. (+1/0) lies 0.03 eV above the valence-band top and 2.63 eV below the conduction-band bottom. No negative state was found to be stable in the gap.", "Counting from the valence-band top, the study from r²SCAN's energies, in the same gap, has no level in the gap.", "At a charge of +1, with one unpaired electron and 54% of the atoms' spin on one Au, it has 8 F at 2.42 to 2.55 Å, where Ag had 8 F at 2.50 Å. At a charge of 0, it has 8 F at 2.47 to 2.50 Å, where Ag had 8 F at 2.50 Å.", "Where Au has a partly filled d or f shell, its levels are less sure, since its structures and spins come from semilocal functionals, and a hybrid too can misplace such a shell. No run was made at a negative charge, since the search stops where PBEsol shows no level of the defect's own for more electrons, so such a state isn't ruled out.", "The level (+1/0) lies so near the valence-band top that the charge +1 may not be stable. HSE06 often makes so wide a gap too narrow, by a few tenths of an eV or, in the widest, by over 2 eV, so levels may lie further from one edge or both than is given, and one just inside the true gap may be missed."]}, "run_times": {"this_property": ["Our DFT code, r²SCAN single point, 2 runs (12 atoms): 8 s (75 k-points) and 9 s (245 k-points) on 4 vCPUs (AMD EPYC).", "Our DFT code, HSE06 single point with band energies (12 atoms, 5×5×5 k-mesh, bands at 1 k-point): 54 s on 16 vCPUs (AMD EPYC).", "Our DFT code, r²SCAN single point with band energies (12 atoms, 5×5×5 k-mesh, bands at 4 k-points): 8 s on 4 vCPUs (AMD EPYC).", "Our DFT code, r²SCAN DFPT Γ-point phonons, permittivity and Born charges with their ground state (12 atoms, 147 k-points, further k-points of its own for the field's response): 42 s on 16 vCPUs (AMD EPYC).", "pydefect, finite-size charge corrections, 14 runs: 2 to 4 s each on 4 vCPUs, summing to 41 s.", "Its runs, timed or not, include those on the perfect crystal, and the semilocal search for the defect's structures."]}}